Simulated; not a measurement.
{"formula": "Ir2Ga13", "space_group": "P-1", "property": "Bader charges", "method": {"name": "r²SCAN, with Bader's analysis of the density", "program": "our DFT code", "known_error": "In our tests on over 100 crystals, our DFT code's and VASP's mean charges of an element differed by 0.01 e in the median, and by about 0.3 e at most, in perchlorates, where our DFT code's match a calculation with all the electrons."}, "notes": ["Sites are numbered by element in the order of the structure's list, and are given only where an element's atoms differ by 0.05 e or more.", "A Bader charge is not an oxidation state: in a salt it's usually smaller, and in an alloy it also counts how the atoms share the space.", "Our own script averages the atoms' charges, and gives any maximum of the density on a bond between two like atoms of a non-metal or metalloid to those atoms.", "Electrons between the atoms, as in an electride, count as an atom's unless the density has a maximum there.", "The values leave out spin–orbit coupling."], "caution": "The crystal's structure or ground state is in some doubt; see the notes after the results.", "structure": {"cell": {"a": 5.301, "b": 6.611, "c": 7.811, "alpha": 75.69, "beta": 82.16, "gamma": 89.42}, "sites": [["Ir", "2i", 0.2029, 0.0867, 0.6869], ["Ga", "1a", 0, 0, 0], ["Ga", "2i", 0.0385, 0.2059, 0.3877], ["Ga", "2i", 0.2597, 0.7714, 0.271], ["Ga", "2i", 0.2311, 0.4654, 0.0944], ["Ga", "2i", 0.249, 0.437, 0.7517], ["Ga", "2i", 0.4597, 0.7816, 0.5775], ["Ga", "2i", 0.4578, 0.849, 0.9108]], "relaxed_in": "r²SCAN", "starting_structure": "a calculated one from the Alexandria database"}, "values": {"mean_charges_e": {"Ir": -1.28, "Ga": 0.2}, "charges_of_unlike_sites_e": {"Ga1": 0.44, "Ga2": 0.39, "Ga3": 0.21, "Ga4": -0.1, "Ga5": 0.22, "Ga6": 0.26, "Ga7": 0.09}, "mean_basin_volumes_Å3": {"Ir": 22.1, "Ga": 16.8}}, "ground_state": {"method": "r²SCAN", "program": "our DFT code", "energy_above_hull_meV_per_atom": 92, "magnetic_order": "none"}, "notes_on_the_results": {"notes": ["The remaining notes are on the crystal's structure and ground state.", "Started from a learned potential's guess instead, DFT relaxes the crystal into another form, with space group P-1 and 17.79 Å³ per atom, which is 15 meV per atom lower, and which the energy above the hull doesn't count."]}, "run_times": {"this_property": ["Our DFT code, r²SCAN single point with Bader charges (15 atoms, 360 k-points): 57 s on 16 vCPUs (Intel Xeon)."]}}